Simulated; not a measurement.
{"formula": "Cs2TlAgBr6", "space_group": "Fm-3m", "property": "relaxed structure and ground state", "method": {"name": "optB88-vdW", "program": "VASP 6.6.1", "in_general": "The crystal is relaxed with density functional theory in VASP, a plane-wave PAW code, using optB88-vdW, a nonlocal van der Waals functional, with spin. DFT starts from a learned potential's guess (PET-MAD or PET-OMat) where that lies near the starting structure, and from the starting structure too where the guess goes far. A few collinear magnetic orders are tried wherever a moment survives, and the relaxation keeps the starting symmetry unless such an order lowers it. All this is at 0 K, for perfectly ordered crystals, without zero-point energy, spin–orbit coupling or a Hubbard U. VASP gives the energies, forces and stresses, and our own optimiser moves the atoms and the cell, with the stress corrected for the finite cutoff."}, "values": {"volume_Å3_per_atom": 34.8, "density_g_per_cm3": 5.05, "formation_energy_eV_per_atom": -1.096, "band_gap_eV": 0.0, "magnetic_order": "none"}, "structure": {"cell": {"a": 11.166}, "sites": [["Cs", "8c", 0.25, 0.25, 0.25], ["Tl", "4a", 0, 0, 0], ["Ag", "4b", 0.5, 0.5, 0.5], ["Br", "24e", 0.2537, 0, 0]], "relaxed_in": "optB88-vdW", "starting_structure": "a calculated one from the Materials Project", "before_relaxation": {"space_group": "Fm-3m", "cell": {"a": 11.148}, "sites": [["Cs", "8c", 0.25, 0.25, 0.25], ["Tl", "4a", 0, 0, 0], ["Ag", "4b", 0.5, 0.5, 0.5], ["Br", "24e", 0.2515, 0, 0]]}}, "notes_on_the_results": {"notes": ["Relaxed Cs₂TlAgBr₆: space group Fm-3m, 10 atoms in the primitive cell, 34.80 Å³ per atom, 5.05 g/cm³", "Neighbours: Cs has 12 Br at 3.95 Å [CsBr₁₂ cuboctahedron]. Tl has 6 Br at 2.83 Å [TlBr₆ octahedron]. Ag has 6 Br at 2.75 Å [AgBr₆ octahedron]. Br has 1 Ag at 2.75 Å, 1 Tl at 2.83 Å (Ag–Br–Tl 180°) and 4 Cs at 3.95 Å.", "Formation energy: −1.096 eV per atom, from bcc Cs (space group Im-3m), hcp Tl (space group P6_3/mmc), fcc Ag (space group Fm-3m) and solid Br₂ (space group Cmce).", "Magnetism: no moments. No lower state came from starting with parallel spins.", "Band gap (optB88-vdW): none, as the valence and conduction bands overlap, by at least 0.29 eV. The density of states at the Fermi level, averaged over about 0.1 eV, is 0.24 per eV per atom."]}, "run_times": {"this_calculation": ["VASP, optB88-vdW single point, 4 runs (10 atoms): from 45 s (16 k-points, spin-polarised, light settings) to 2.7 min (5×5×5 k-mesh) on 16 vCPUs (AMD EPYC), summing to 5.8 min.", "The learned potential PET-OMat, finite-difference Hessian to precondition DFT's relaxation, 2 runs (10 atoms): 7 to 10 s each on 4 vCPUs (Intel Xeon).", "VASP, optB88-vdW relaxation, 2 runs (10 atoms): 3.3 min (4×4×4 k-mesh, 5 steps) and 5.3 min (5×5×5 k-mesh, 3 steps) on 16 vCPUs (AMD EPYC).", "VASP, optB88-vdW single point with band energies (10 atoms, 5×5×5 k-mesh, bands at 119 k-points): 7.8 min on 16 vCPUs (AMD EPYC).", "Together these used 5.9 vCPU-hours."]}}